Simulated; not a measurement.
{"formula": "Sr3AlAs3", "space_group": "Cmce", "property": "dielectric response", "method": {"name": "r²SCAN perturbation theory for the field, and r²SCAN+rVV10 finite displacements for the vibrations, at 0 K", "program": "dft", "known_error": "In our tests against measurements, in r²SCAN, electronic permittivities of main-group and closed-shell compounds were typically 4% too high (65 crystals), and static ones under 20 were 4% off (85, mostly measured at room temperature)."}, "notes": ["In our tests on crystals that have gaps under 1.5 eV and no Pb or Bi, the electronic permittivity was up to 40% off.", "The indices and the reflectance, at normal incidence, hold well below the gap and above the vibrations, and the polarisability is by Clausius and Mossotti's relation. A single permittivity is a mean over directions, and the single index and the reflectance follow from the mean electronic permittivity. The principal indices are listed lowest first, and the birefringence is their spread.", "Tensors have x along a and y in the plane of a and b, and a Born tensor is that of the atom at its site's listed position, with a row for each direction of the field. An element's sites are numbered in the structure's order.", "The listed frequencies are harmonic, at Γ and transverse, with each degenerate set given once. Stability away from Γ wasn't calculated.", "The remaining notes are on the crystal's structure and ground state.", "The gap in r²SCAN+rVV10 is typically 20 to 30% too narrow, by our tests."], "caution": "Some of these results are doubtful; see the notes after them.", "values": {"static_permittivity": 15.6, "electronic_permittivity": 7.72, "ionic_permittivity": 7.83, "refractive_index": 2.78, "principal_refractive_indices": [2.727, 2.771, 2.839], "birefringence": 0.112, "reflectance_below_the_gap": 0.222, "electronic_polarisability_Å3_per_formula_unit": 32.9, "static_permittivity_tensor": [[16.4, 0, 0], [0, 15.6, 0], [0, 0, 14.6]], "electronic_permittivity_tensor": [[8.06, 0, 0], [0, 7.44, 0], [0, 0, 7.68]], "born_charges_e": [{"site": "Sr1", "mean": 2.24, "tensor": [[1.97, 0, 0], [0, 2.34, -0.5], [0, -0.12, 2.4]]}, {"site": "Sr2", "mean": 2.44, "tensor": [[2.57, -0.02, 0.04], [-0.4, 2.4, 0.4], [-0.03, 0.04, 2.34]]}, {"site": "Al", "mean": 1.99, "tensor": [[2.53, 0, 0], [0, 1.66, -0.38], [0, -0.52, 1.78]]}, {"site": "As1", "mean": -2.83, "tensor": [[-3.12, 0, 0], [0, -2.82, 0.56], [0, 0.59, -2.56]]}, {"site": "As2", "mean": -3.13, "tensor": [[-3.26, -0.31, -0.51], [-0.28, -2.99, -0.32], [-0.51, -0.35, -3.15]]}], "infrared_active_frequencies_cm-1": [45, 68, 74, 81, 85, 86, 94, 102, 106, 108, 116, 118, 119, 121, 123, 129, 130, 140, 142, 144, 147, 149, 163, 169, 193, 320, 325, 337, 350, 354], "permittivity_that_each_adds": [0.09, 0.0, 0.06, 0.02, 0.15, 0.04, 0.61, 0.19, 0.07, 0.0, 0.83, 0.08, 1.71, 0.14, 0.01, 0.6, 0.01, 0.48, 0.27, 0.12, 0.75, 0.74, 0.01, 0.14, 0.09, 0.31, 0.16, 0.09, 0.03, 0.03], "other_optical_frequencies_cm-1": [45, 49, 55, 65, 70, 73, 80, 84, 87, 89, 93, 95, 96, 102, 103, 103, 106, 109, 113, 115, 118, 118, 118, 119, 128, 131, 132, 132, 135, 135, 136, 138, 141, 145, 146, 147, 148, 150, 153, 155, 166, 196, 209, 214, 298, 298, 312, 321, 324, 346, 353], "highest_polar_longitudinal_frequency_cm-1": 358}, "structure": {"cell": {"a": 19.129, "b": 6.564, "c": 12.688}, "sites": [["Sr", "8f", 0, 0.174, 0.1512], ["Sr", "16g", 0.1769, 0.1877, 0.8687], ["Al", "8d", 0.4153, 0, 0], ["As", "8f", 0, 0.2096, 0.3976], ["As", "16g", 0.1586, 0.2042, 0.6201]], "relaxed_in": "r²SCAN+rVV10", "starting_structure": "a measured one from the Crystallography Open Database"}, "ground_state": {"method": "r²SCAN+rVV10", "program": "dft", "energy_above_hull_meV_per_atom": 0, "magnetic_order": "none"}, "notes_on_the_results": {"notes": ["The least direct gap is only 1.27 eV in r²SCAN+rVV10, whose gaps are usually too narrow, so the electronic permittivity and the figures that grow with it may be too large. In our tests r²SCAN's ε∞ was 7% above measurement in GaAs, but 29% in Cu₂O, whose band edge has d states.", "Of the 7.83 that the ions add to the mean permittivity, 1.71 comes from the vibration at 119 cm⁻¹ (kinetic energy 68% As and 28% Sr), 0.83 from that at 116 cm⁻¹ (50% As and 48% Sr) and 0.75 from that at 147 cm⁻¹ (57% As and 43% Sr). The lowest vibration that adds 0.1 or more is at 85 cm⁻¹ (84% Sr and 14% As), and adds 0.15. The polar vibrations' mean frequency, weighted by what each adds and taken over inverse squares, is 125 cm⁻¹. That leaves out those under 74 cm⁻¹, which together add only 0.10.", "The lowest optical vibration's kinetic energy is 49% Sr and 46% As, and the highest one's 83% Al and 15% As.", "The structure's symmetry forbids piezoelectricity.", "The remaining notes are on the crystal's structure and ground state.", "Learned potentials relaxed some other structures of this formula and put them higher, and DFT didn't calculate them, so one may still be lower."]}, "run_times": {"this_property": ["r²SCAN+rVV10 finite-difference Γ-point phonons with their ground state (28 atoms, 45 k-points): 8.4 min on 16 vCPUs (AMD EPYC).", "r²SCAN DFPT permittivity and Born charges with their ground state (28 atoms, 45 k-points, further k-points of its own for the field's response): 3.3 min on 16 vCPUs (AMD EPYC).", "Together these used 3.1 vCPU-hours."]}}